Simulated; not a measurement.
{"formula": "Gd3FeGaS7", "space_group": "P6_3", "property": "electric field gradients and quadrupole couplings", "method": {"name": "r²SCAN", "program": "dft", "known_error": "In our tests on 74 crystals, none a known magnet or with a U, 83 quadrupole couplings lay typically 10% from the measured ones, but small ones can be far off, and in four salts with nearly degenerate d orbitals Fe's Mössbauer splittings were mostly 1.6 to 3 times too large."}, "notes": ["The gradients are for atoms at rest. Vzz is the tensor's principal value of largest size. A coupling is the size of eQVzz/h, for the isotope's tabulated quadrupole moment Q (Stone, IAEA, INDC(NDS)-0833, 2021). A site's number counts its element's sites in the structure's order.", "Spin–orbit coupling is left out, which can move the gradients at and beside Gd. In our tests it moved some heavy elements' by next to nothing, and Bi's in Bi₂Se₃ by over half.", "The gradient at Gd is less sure than the known error says: in our tests on three metals, Gd's was 0.4 to 1.6 times the measured one.", "The remaining notes are on the crystal's structure and ground state.", "r²SCAN can choose the wrong magnetic order, or give one to a crystal that really has none."], "caution": "The crystal's structure or ground state is in some doubt; see the notes after the results.", "structure": {"cell": {"a": 9.711, "c": 6.155}, "sites": [["Gd", "6c", 0.1538, 0.3769, 0], ["Fe", "2a", 0, 0, 0.3243], ["Ga", "2b", "1/3", "2/3", 0.4243], ["S", "2b", "1/3", "2/3", 0.7889], ["S", "6c", 0.09, 0.5691, 0.2696], ["S", "6c", 0.1006, 0.2358, 0.5834]], "relaxed_in": "r²SCAN", "starting_structure": "a measured one from the Crystallography Open Database"}, "values": {"sites": {"Gd": {"Vzz_1e21_V_per_m2": -11.9, "asymmetry": 0.4, "isotope": "155Gd", "quadrupole_coupling_size_MHz": 366, "highest_NQR_line_MHz": 188}, "Fe": {"Vzz_1e21_V_per_m2": 15.1, "asymmetry": 0.25}, "Ga": {"Vzz_1e21_V_per_m2": -0.36, "asymmetry": 0.08, "Vzz_axis": "towards a neighbouring S", "isotope": "69Ga", "quadrupole_coupling_size_MHz": 1.48, "highest_NQR_line_MHz": 0.74}, "S1": {"Vzz_1e21_V_per_m2": 8.02, "asymmetry": 0.01, "isotope": "33S", "quadrupole_coupling_size_MHz": 13.5, "highest_NQR_line_MHz": 6.73}, "S2": {"Vzz_1e21_V_per_m2": 6.46, "asymmetry": 0.11, "isotope": "33S", "quadrupole_coupling_size_MHz": 10.8, "highest_NQR_line_MHz": 5.43}, "S3": {"Vzz_1e21_V_per_m2": -3.2, "asymmetry": 0.78, "isotope": "33S", "quadrupole_coupling_size_MHz": 5.38, "highest_NQR_line_MHz": 2.95}}}, "ground_state": {"method": "r²SCAN", "program": "dft", "energy_above_hull_meV_per_atom": 8, "magnetic_order": "ferrimagnetic"}, "notes_on_the_results": {"notes": ["Among the atoms of Ga, Vzz lies along 2 different directions.", "The gradients are those of the magnetic state, whose order, uneven filling of the orbitals or slight distortion can give a site a gradient or an asymmetry that the structure's symmetry forbids. Where it makes a site's atoms differ, the largest is given. Vzz runs from −11.9 to −10.7 at Gd and from −3.20 to −2.17 at S3. An NQR line leaves out the hyperfine field of that order, which would split it.", "The remaining notes are on the crystal's structure and ground state.", "In its magnetic order, a distortion strains the crystal by up to 0.4% and shifts atoms by up to 0.03 Å, which is averaged out in the structure that is given.", "Without a U, the gap in r²SCAN of a compound with moments on an open d shell can be several times too narrow."]}, "run_times": {"this_property": ["r²SCAN single point with electric field gradients, 2 runs (24 atoms, 96 k-points, spin-polarised): 5.3 to 8.9 min each on 16 vCPUs (AMD EPYC).", "r²SCAN single point (24 atoms, 96 k-points, spin-polarised): 11 min on 16 vCPUs (AMD EPYC).", "Together these used 6.6 vCPU-hours."]}}